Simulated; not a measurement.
{"formula": "Zr6CuSe2", "space_group": "P-62m", "property": "optical response and colour of a metal", "method": {"name": "r²SCAN", "program": "dft", "known_error": "In our tests on 21 metals, its reflectance near 633 nm missed the measured one by 4 percentage points in the median, but by 19 to 28 in copper, TiN and AuAl₂, and in an earlier test by 38 in VN."}, "notes": ["The spectrum is that of independent particles, without local fields or spin–orbit coupling. The free electrons' damping isn't calculated, but taken as 0.1 eV. The transitions between bands are smeared by 0.1 eV, and their lifetimes, which would smooth peaks and dips, are left out.", "A reflectance is a flat surface's at normal incidence, and the colour is that of its mirror reflection in daylight. They and ε are means over polarisations. The film is free-standing and has that mean ε, and the sunlight is AM1.5G. The sphere is far smaller than the wavelength, and a value for a range is a mean over photon energy.", "The lowest plasmon is taken as the first energy at which ε₁ rises through zero with an ε₂ under 2, or under 5 if that zero is sharp. The strongest peak of energy loss can lie far higher. Over 8 eV ε₁ often grazes zero, so the plasmon can be many eV wide, and another zero could have counted. Its energy hasn't been tested against measurement."], "caution": "The crystal's structure or ground state is in some doubt; see the notes after the results.", "structure": {"cell": {"a": 7.417, "c": 3.72}, "sites": [["Zr", "3f", 0.4157, 0, 0], ["Zr", "3g", 0.7517, 0, 0.5], ["Cu", "1a", 0, 0, 0], ["Se", "2d", "1/3", "2/3", 0.5]], "relaxed_in": "r²SCAN", "starting_structure": "a calculated one from the Alexandria database"}, "values": {"unscreened_plasma_energy_of_free_electrons_eV": 2.28, "least_unscreened_plasma_energy_over_polarisations_eV": 1.52, "polarisation_of_plasmon_and_onset": "along c", "lowest_plasmon_eV": 18.38, "interband_onset_eV": null, "reflectance_percent": {"450 nm": 52, "550 nm": 55, "633 nm": 56, "650 nm": 56}, "permittivity_at_633_nm": {"ε1": 1.1, "ε2": 23}, "interband_ε2": {"0.5 eV": 56, "0.75 eV": 46, "1 eV": 42, "1.25 eV": 39, "1.5 eV": 31, "2 eV": 23, "3 eV": 15, "5 eV": 8.7}, "colour_CIELAB": {"L*": 79, "a*": -1, "b*": 3, "C*": 3}, "sunlight_absorbed_by_an_opaque_piece_percent": 42, "daylight_through_a_10_nm_film_percent": 21, "width_of_hyperbolic_range_eV": 0.0, "absorption_of_a_small_sphere_in_water_um2_per_um3": {"400 to 700 nm": 14, "700 to 1350 nm": 4.3}, "mean_interband_ε2_from_800_to_2500_nm": 41}, "ground_state": {"method": "r²SCAN", "program": "dft", "energy_above_hull_meV_per_atom": 23, "magnetic_order": "none"}, "notes_on_the_results": {"notes": ["The free electrons' plasma energy is 2.28 eV (1.5 across c and 3.3 along c). The plasmon is given for light polarised along c, where the crystal conducts best. That polarisation's ε₁ first rises through zero at 0.71 eV, but with an ε₂ of 36 that is too damped to count as a plasmon. The lowest zero that is sharp, or has little loss, is the plasmon at 18.38 eV.", "For light polarised along c, the ε₂ of the transitions between bands is already over 1 at 0.3 eV, the lowest energy that is looked at, so no onset is given. A clear window, in which it stays under 1 just above the plasmon, is looked for only where the plasmon lies under 5 eV.", "At 633 nm, by axis, ε is 4.7 + 23i across c and −6.1 + 24i along c. Depending on the polarisation, it reflects 53% across c and 62% along c, a contrast of 9 points.", "The absorption of a small sphere of it in water has no strong, clear peak between 0.5 and 5 eV, but rises to 61 μm² per μm³ by 5 eV. The sphere's plasmon needs ε₁ near −3.5 and a small ε₂.", "From 1.38 eV to 2.45 eV, ε₁ is negative for one polarisation and positive for another, and that is the widest of several such stretches. But to count as hyperbolic it has to be larger in size than ε₂ in both, and no such range is 0.05 eV wide. Within that stretch it comes nearest at 1.92 eV, where ε is 5.0 + 23i across c and −5.7 + 25i along c.", "The remaining notes are on the crystal's structure and ground state.", "The crystal lies 23 meV per atom above another structure of this formula, one built by analogy with a form of Zr₆FeSe₂, in space group Pnnm."]}, "run_times": {"this_property": ["r²SCAN single point with independent-particle optics (9 atoms, 432 k-points, 145 bands, k·p interpolation between the k-points): 1.9 min on 4 vCPUs (AMD EPYC)."]}}